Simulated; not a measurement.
{"material": "amorphous HfAl₂O₅", "defect": "Cl in place of O", "method": "These results are calculated by density functional theory, in the hybrid HSE06 unless a key names another functional. The film is modelled by 6 periodic cells, with no surface, which were chosen from 8 for a low energy and a wide gap. First the learned potential PET-MAD-S 1.6 quenched them from the melt at about 70 K/ps, with springs to keep hot anions from pairing. r²SCAN then aged each by keeping whichever of over 100 local disturbances lowered it, and r²SCAN+rVV10 relaxed it to zero stress. Plain r²SCAN then relaxed its atoms once more. Each site is a random O atom of a cell. The film only relaxes about the defect, and isn't melted or annealed with it, so an impurity that was there during growth may be bonded otherwise. Our plane-wave PAW DFT code relaxed each charge at fixed volume and spin, first in r²SCAN (500 eV) from distorted starts and from the neighbouring charges' structures, and then in HSE06 (450 eV) from the best of those, at the k-point (¼, ¼, ¼), with Γ too for the band edges. Spin–orbit coupling and zero-point motion are left out. Charged cells have Kumagai and Oba's correction, and vertical levels that of Gake et al., both in our own code, with the film's dielectric constants from perturbation theory in r²SCAN, at Γ in one to three of its cells.", "known_error": "In our tests, mostly on vacancies, H and main-group guests in oxides and nitrides, a site's thermodynamic level in HSE06 moved by 0.05 eV in VASP at the same structures (root mean square), by 0.2 in a cell four times as large, and by 0.2 with 60% more starts, which moved a mean of six sites by 0.1. Most hardly moved, and a few by 1 eV or more. Those starts moved HSE06's vertical levels by 0.4 eV, and formation energies in both HSE06 and r²SCAN by 0.2, apart from two sites in Si₃N₄. Where we compared them, HSE06's gaps of such cells lay from about 1.5 eV under measured ones (SiO₂ and AlN) to about 1 over (Nb₂O₅), so whether a level near an edge is in a real film's gap isn't settled.", "check_against_measurements": "In HSE06, eleven vertical levels in amorphous oxides were 0.9 eV from measured absorption, photoemission and detrapping energies (root mean square), which misses our bar of 0.6, though an absorption also has the attraction that these leave out. The error in a change was 1.2 eV, against 2.1 for predicting none. HSE06's thermodynamic levels in two silicate glasses failed against redox potentials in melts: under 80% of pairs were in order, and changes were worse than predicting none. A melt compensates each charge and these cells don't, and the errors follow the defect's charge, by about 1 eV for each unit.", "definitions": "A level is the Fermi level at which two relaxed charges are equal in energy, whatever barrier lies between them. A vertical level keeps the atoms of its first charge, and has no attraction between electron and hole. Each method's edges are its own highest filled and lowest empty levels of the same cell with nothing added. They can be tail states, and they and the film's own traps can lie on the miscoordinated atoms that a fast quench leaves. U is the level at which a charge gains an electron less that at which it loses one. It is given only at sites where every carrier is on or beside the defect, so its mean needn't be the difference of the mean levels. A carrier counts as spread if under about half of it lies in a sphere of 15 atoms' volume. So small a cell can't hold a shallow, hydrogen-like state. A state with no unpaired electron is spin-restricted. Each method has its own state of each charge, which is the lowest that it found, except that one with a spread carrier has to be 0.7 eV lower to count, and one with a carrier trapped elsewhere 0.5 eV. Charges that weren't tried can be lower, as the film itself can trap further carriers. A bond is any contact within 0.45 Å of the covalent radii's sum that no third atom bridges at over 80°. Formation energies have the Fermi level at the method's own valence edge, and exchange atoms with Cl₂ molecules and O₂ molecules. They leave out what the glass itself gained, where undoing the defect shows a gain. An atom's spin or share is that in its Voronoi cell.", "charges_tried": ["+1", "0", "−1"], "site": "4 of 6", "place_angstrom": [0.29, 9.06, 6.97], "bonds_of_the_O_that_was_there_in_r2scan": "Al at 1.77, Al at 1.87, Hf at 2.13 Å", "the_host_cells_atoms_by_number_of_bonds_in_r2scan": {"Al": {"4": 11, "5": 14, "6": 3}, "Hf": {"5": 1, "6": 5, "7": 7, "8": 1}, "O": {"3": 56, "4": 14}}, "structure_before_relaxing_made_from_the_r2scan_host": {"lattice_angstrom": [[10.934, -0.14, -0.253], [-0.141, 10.723, 0.307], [-0.256, 0.307, 10.741]], "positions_angstrom": {"Al1": [0.9, 2.64, 5.91], "Al2": [6.84, 1.38, 4.79], "Al3": [3.0, 7.56, 7.32], "Al4": [10.13, 5.94, 3.9], "Al5": [8.46, 6.09, 8.1], "Al6": [3.9, 10.09, 0.85], "Al7": [1.89, 6.0, 2.63], "Al8": [7.35, 5.9, 5.12], "Al9": [3.39, 3.3, 1.44], "Al10": [8.33, 7.01, 1.86], "Al11": [2.04, 9.38, 3.43], "Al12": [5.08, 3.22, 9.23], "Al13": [4.95, 5.26, 10.71], "Al14": [5.94, 6.22, 2.27], "Al15": [8.97, 0.22, 1.01], "Al16": [9.82, 8.04, 5.86], "Al17": [10.55, 1.04, 7.69], "Al18": [1.89, 9.73, 9.58], "Al19": [10.2, 8.96, 8.16], "Al20": [4.28, 7.53, 0.59], "Al21": [4.8, 0.83, 2.6], "Al22": [3.01, 4.69, 5.43], "Al23": [5.06, 3.91, 3.64], "Al24": [5.84, 6.25, 7.98], "Al25": [6.7, 0.94, -0.03], "Al26": [0.56, 5.75, 6.93], "Al27": [4.24, 2.04, 6.36], "Al28": [8.37, 3.32, 3.87], "Hf29": [4.0, 7.22, 4.4], "Hf30": [5.2, 9.39, 6.72], "Hf31": [0.33, 3.38, 2.32], "Hf32": [2.12, 2.41, 9.11], "Hf33": [7.44, 0.82, 7.65], "Hf34": [1.56, 6.05, 10.22], "Hf35": [10.25, 0.5, 3.95], "Hf36": [8.27, 3.82, 0.59], "Hf37": [10.69, 8.16, 0.79], "Hf38": [6.69, 8.68, 10.14], "Hf39": [0.94, 0.61, 0.81], "Hf40": [10.09, 3.58, 8.93], "Hf41": [7.44, 9.19, 4.22], "Hf42": [1.86, 10.45, 6.56], "O43": [3.47, 10.21, 2.67], "O44": [1.66, 6.58, 8.1], "O45": [9.22, 10.41, 8.23], "O46": [0.13, 1.85, 9.86], "O47": [1.21, 11.11, 8.51], "O48": [4.93, 4.64, 1.82], "O49": [6.63, 3.05, 3.89], "O50": [6.11, 0.31, 3.58], "O51": [8.25, 7.4, 5.01], "O52": [1.39, 4.44, 6.02], "O53": [7.1, 5.65, 6.84], "O54": [1.16, 10.37, 4.58], "O55": [1.91, 2.19, 1.54], "O56": [6.97, 10.4, 6.09], "O57": [7.01, 7.81, 2.64], "O58": [2.44, 1.8, 5.98], "O59": [3.19, 5.27, 3.77], "O60": [5.22, 0.73, 0.87], "O61": [6.11, 3.84, 10.69], "O62": [9.22, 3.45, 2.39], "O63": [10.06, 10.07, 0.39], "O64": [6.19, 1.78, 9.06], "O65": [8.75, 7.68, 0.3], "O66": [9.27, 7.61, 7.56], "O67": [0.29, 8.8, 9.83], "O68": [1.02, 6.71, 1.07], "O69": [3.43, 6.35, 10.47], "O70": [-0.01, 1.0, 6.14], "O71": [8.74, 4.92, 4.53], "O72": [2.76, 9.15, 8.17], "O73": [6.19, 1.91, 6.39], "O74": [4.41, 7.23, 2.35], "O75": [7.53, 10.19, 0.2], "O76": [0.53, 2.8, 7.7], "O77": [6.3, 9.81, 8.47], "O78": [2.5, 0.6, 10.35], "O79": [4.18, 0.24, 6.24], "O80": [8.42, 4.79, 9.39], "O81": [3.49, 6.19, 6.14], "O82": [5.21, 9.02, 0.2], "O83": [3.61, 3.36, 10.44], "O84": [7.11, 7.07, 8.9], "O85": [5.04, 4.98, 8.83], "O86": [10.49, 1.15, 1.88], "O87": [10.36, 3.62, 0.23], "O88": [-0.1, 6.77, 5.61], "O89": [3.15, 8.67, 5.77], "O90": [0.32, 2.59, 4.22], "O91": [8.98, 2.14, 7.96], "O92": [8.61, 1.71, 4.59], "O93": [10.08, 5.15, 7.61], "O94": [7.62, 5.42, 1.79], "O95": [0.99, 9.52, 2.05], "O96": [8.11, 1.76, 0.65], "O97": [5.64, 8.34, 5.02], "O98": [4.2, 2.47, 2.83], "O99": [4.32, 3.54, 5.32], "O100": [2.15, 4.62, 1.44], "O101": [9.31, 9.54, 5.07], "O102": [4.77, 7.62, 7.74], "O103": [9.88, 7.18, 2.62], "O104": [5.92, 6.62, 0.36], "O105": [5.86, 5.68, 4.08], "O106": [2.15, 7.62, 3.52], "O107": [1.23, 4.25, 9.55], "O108": [3.85, 2.57, 8.04], "O109": [8.52, 10.3, 2.91], "O110": [0.46, 5.19, 3.32], "O111": [2.63, 8.92, 11.02], "Cl112": [0.29, 9.06, 6.97]}}, "gap_in_hse06_ev": 5.54, "gap_in_r2scan_ev": 4.41, "levels": [{"charges": "+1/0", "above_valence_edge_in_hse06_ev": 4.58, "below_conduction_edge_in_hse06_ev": 0.96, "above_valence_edge_in_r2scan_ev": 3.71, "notes_on_hse06": ["Here a carrier lies mainly on the film's atoms beyond the defect's first neighbours at charge 0, in a trap that the film has anyway or that the defect made."]}, {"charges": "0/−1", "above_valence_edge_in_hse06_ev": 4.51, "below_conduction_edge_in_hse06_ev": 1.02, "above_valence_edge_in_r2scan_ev": 3.7, "notes_on_hse06": ["Here a carrier lies mainly on the film's atoms beyond the defect's first neighbours at charge 0 and −1, in a trap that the film has anyway or that the defect made."]}, {"charges": "+1/−1", "above_valence_edge_in_hse06_ev": 4.55, "below_conduction_edge_in_hse06_ev": 0.99, "above_valence_edge_in_r2scan_ev": 3.7, "notes_on_hse06": ["Here a carrier lies mainly on the film's atoms beyond the defect's first neighbours at charge −1, in a trap that the film has anyway or that the defect made."]}], "states_in_hse06": [{"charge": "+1", "unpaired_electrons": 0, "lowest_of_the_charges_tried_at_fermi_levels": "below 4.55 eV", "formation_energy_in_hse06_ev": 0.48, "formation_energy_in_r2scan_ev": 1.33, "correction_included_in_hse06_ev": 0.27, "bonds_of_the_added_Cl": "Al at 2.25, Al at 2.28, Hf at 2.47 Å", "unpaired_electrons_tried_in_either_method": [0], "starts": {"HSE06": 1, "r²SCAN": 7}, "largest_force_ev_per_angstrom": 0.01, "relaxed_positions_of_atoms_that_moved_over_0.15_angstrom": {"Al16": [9.49, 7.88, 5.81], "Al19": [9.98, 8.91, 8.37], "Al27": [4.35, 2.17, 6.37], "Hf42": [2.11, 10.67, 6.5], "O51": [8.03, 7.36, 4.99], "O58": [2.52, 1.95, 5.93], "O79": [4.29, 0.36, 6.21], "O88": [-0.3, 6.67, 5.64], "Cl112": [0.51, 8.84, 6.93]}}, {"charge": "0", "unpaired_electrons": 1, "carriers": "some trapped elsewhere in the film", "formation_energy_in_hse06_ev": 5.06, "formation_energy_in_r2scan_ev": 5.04, "bonds_of_the_added_Cl": "Al at 2.25, Al at 2.29, Hf at 2.47 Å", "atoms_with_most_spin": [{"atom": "Hf34", "spin": 0.31, "from_the_added_atom_angstrom": 4.5, "bonds": "O at 1.95, O at 1.96, O at 2.06, O at 2.26, O at 2.28 Å"}, {"atom": "Hf37", "spin": 0.15, "from_the_added_atom_angstrom": 4.9, "bonds": "O at 2.02, O at 2.04, O at 2.08, O at 2.09, O at 2.13, O at 2.26 Å"}, {"atom": "O67", "spin": 0.1, "from_the_added_atom_angstrom": 2.9, "bonds": "Al at 1.75, Al at 1.83, Hf at 2.13 Å"}], "unpaired_electrons_tried_in_either_method": [1], "starts": {"HSE06": 3, "r²SCAN": 11}, "largest_force_ev_per_angstrom": 0.021, "relaxed_positions_of_atoms_that_moved_over_0.15_angstrom": {"Al16": [9.52, 7.87, 5.79], "Al19": [10.01, 8.88, 8.38], "Al27": [4.36, 2.17, 6.37], "Hf42": [2.13, 10.67, 6.47], "O47": [1.38, 11.2, 8.4], "O51": [8.05, 7.36, 4.98], "O58": [2.53, 1.95, 5.88], "O67": [0.33, 9.06, 9.85], "O68": [1.22, 6.79, 1.22], "O72": [2.93, 9.22, 8.17], "O79": [4.3, 0.37, 6.2], "O88": [-0.28, 6.67, 5.62], "Cl112": [0.53, 8.84, 6.92]}}, {"charge": "−1", "unpaired_electrons": 0, "carriers": "some trapped elsewhere in the film", "lowest_of_the_charges_tried_at_fermi_levels": "above 4.55 eV", "formation_energy_in_hse06_ev": 9.57, "formation_energy_in_r2scan_ev": 8.73, "correction_included_in_hse06_ev": 0.06, "bonds_of_the_added_Cl": "Al at 2.31, Al at 2.33, Hf at 2.48 Å", "trapped_pairs": [{"what": "a pair of electrons", "mainly_on": [{"atom": "Al19", "share": 0.24, "from_the_added_atom_angstrom": 2.3, "bonds": "O at 1.81, O at 1.81, O at 1.85, Cl at 2.33 Å"}, {"atom": "Hf37", "share": 0.19, "from_the_added_atom_angstrom": 4.7, "bonds": "O at 2.04, O at 2.07, O at 2.08, O at 2.10, O at 2.19, O at 2.35 Å"}, {"atom": "Hf34", "share": 0.13, "from_the_added_atom_angstrom": 4.3, "bonds": "O at 1.95, O at 1.97, O at 2.04, O at 2.20, O at 2.38 Å"}]}], "other_minima": [{"uncorrected_energy_over_this_in_hse06_ev": 0.86, "unpaired_electrons": 2, "carriers": "some away from the defect"}], "unpaired_electrons_tried_in_either_method": [0, 2], "starts": {"HSE06": 2, "r²SCAN": 18}, "largest_force_ev_per_angstrom": 0.049, "relaxed_positions_of_atoms_that_moved_over_0.15_angstrom": {"Al16": [9.55, 7.91, 5.81], "Al18": [2.07, 9.92, 9.51], "Al19": [10.02, 8.75, 8.63], "Al27": [4.37, 2.17, 6.36], "Hf37": [10.66, 8.05, 0.66], "Hf39": [0.89, 0.43, 0.67], "Hf42": [2.13, 10.68, 6.43], "O46": [0.13, 1.75, 9.73], "O47": [1.51, 11.29, 8.35], "O51": [8.08, 7.36, 4.97], "O55": [1.88, 2.08, 1.41], "O58": [2.54, 1.96, 5.82], "O63": [9.94, 9.99, 0.53], "O65": [8.63, 7.72, 0.44], "O67": [0.41, 9.56, 9.98], "O68": [1.15, 6.75, 1.17], "O72": [3.0, 9.25, 8.15], "O79": [4.29, 0.37, 6.17], "O82": [5.27, 9.0, 0.35], "O88": [-0.25, 6.69, 5.63], "Cl112": [0.54, 8.87, 7.05]}}]}